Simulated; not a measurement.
{"formula": "Ca2Au2Ga", "space_group": "C2/m", "property": "orbital make-up of the electronic states", "method": {"name": "r²SCAN, with Löwdin's projections of the states", "program": "our DFT code", "known_error": "In our tests on 61 crystals, our DFT code and VASP agreed within 0.05 eV on a centre and 1 point on a share nine times in ten, but another choice of orbitals often changes a share by 10 to 60% of itself, and typically moves a centre by 0.1 eV, or by 0.3 for an early metal's d and 0.7 for a metal's p."}, "notes": ["Our DFT code projects the states on free atoms' orbitals, made orthogonal by Löwdin's method, and our own script averages over energy, so counts and shares are approximate.", "A shell's centre is the mean energy of the middle 80% of its filled states, over all its element's atoms, and its marks are the means around their 10% and 90% points. Its count includes its share of the bonds, so a formally empty shell has one too.", "Energies are from the Fermi level, and states are counted down to −12 eV, or −17 for Ga 4s and Ga 4p. A shell may have gaps between its marks, so its centre is a mean and needn't be a level. Weight in a distant band can pull a mark far out, and the centre too.", "Densities of states are of both spins, and are converged to about 5%, except beside narrow peaks and in dips. Those at the Fermi level are averaged over about 0.1 eV, so beside a steep edge they take in its tail.", "The rest of the states lies in shells that aren't named, such as most elements' outer s, or in no orbital, as between the atoms. Most metals' empty p shells aren't projected on, so their neighbours' counts and shares take in part of that weight.", "The empty d shell of Ca is projected on for the shares, and not for the counts.", "The d shell of Ca is wide enough to take in part of the neighbours' states, so its weight at the Fermi level can be too high.", "These states are calculated without spin–orbit coupling, which would split Au 5d."], "structure": {"cell": {"a": 10.92, "b": 4.429, "c": 10.853, "beta": 117.61}, "sites": [["Ca", "4i", 0.005, 0, 0.3354], ["Ca", "4i", 0.1902, 0, 0.1092], ["Au", "4i", 0.3503, 0, 0.4312], ["Au", "4i", 0.4802, 0, 0.1199], ["Ga", "4i", 0.2823, 0, 0.646]], "relaxed_in": "r²SCAN", "starting_structure": "a calculated one from the Alexandria database"}, "values": {"filled_shells": {"Au 5d": {"electrons_per_atom": 9.7, "centre_eV": -4.9, "lower_mark_eV": -5.7, "upper_mark_eV": -3.9}, "Ga 4s": {"electrons_per_atom": 1.6, "centre_eV": -6.22, "lower_mark_eV": -8.7, "upper_mark_eV": -1.7}, "Ga 4p": {"electrons_per_atom": 2.8, "centre_eV": -2.7, "lower_mark_eV": -5.9, "upper_mark_eV": -0.3}}, "states_at_the_fermi_level_per_eV_per_atom": 0.6, "mean_states_per_eV_per_atom_in_ranges_from_the_fermi_level": {"−1.5 to 0 eV": 0.39, "−0.3 to 0 eV": 0.54, "0 to 0.3 eV": 0.59, "0 to 1.5 eV": 0.53}, "shares_at_the_fermi_level_percent": {"Ca 3d": 34, "Ga 4p": 32, "Au 5d": 6, "Ga 4s": 1, "the rest": 27}, "states_at_the_fermi_level_per_eV_per_atom_of_its_element": {"Ca 3d": 0.5, "Au 5d": 0.082, "Ga 4s": 0.042, "Ga 4p": 0.95}}, "ground_state": {"method": "r²SCAN", "program": "our DFT code", "energy_above_hull_meV_per_atom": 49, "magnetic_order": "none"}, "notes_on_the_results": {"notes": ["Within 1.5 eV of the Fermi level the density of states, per eV and atom and averaged over about 0.1 eV, is highest (0.60) at the Fermi level. Within 1.5 eV of the Fermi level it is lowest (0.27) at −1.30 eV."]}, "run_times": {"this_property": ["Our DFT code, r²SCAN single point with density of states, 2 runs (10 atoms, 9×9×9 k-mesh, 17×17×17 k-mesh for the density of states): 1.8 to 2.0 min each on 16 vCPUs (AMD EPYC).", "Of these, the runs added for the analysis of the shells (methods run: r²SCAN) used 32 vCPU-minutes.", "Of these, the runs added for the analysis of the Fermi level (methods run: r²SCAN) used 29 vCPU-minutes.", "A calculation may also rest on runs that weren't added for it."]}}